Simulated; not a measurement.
{"formula": "RbPuBrCl3", "space_group": "C2/m", "property": "effective masses", "method": {"name": "r²SCAN+rVV10 without spin–orbit coupling or phonons, as the bare bands' conductivity masses, averaged over each edge's carriers at 300 K", "program": "The DFT code and BoltzTraP2 26.3.1"}, "notes": ["A carrier's mass is the harmonic mean over directions.", "The distance to the next band is the least at one k-point, among the states within 0.1 eV of the edge.", "A density-of-states mass is that of one band with both spins which would hold as many carriers.", "The moments are held in their order, which a real crystal may have lost at 300 K. Another order, even of nearly the same energy, can halve or double a heavy mass.", "Values are capped at 50 mₑ. A heavier mass is only rough, and the interpolation's noise can make it far too light.", "In reality an actinide's 5f bands are much changed by spin–orbit coupling and by correlation, which are left out, so the figures for any edge that is made of them are only a rough guide.", "Coordinates of k are in the reciprocal axes of the conventional cell.", "The remaining notes are on the crystal's structure and ground state.", "A partly filled 5f shell has several states in r²SCAN, and a calculation can end in one that is up to 0.1 eV per atom above the lowest, with another gap and another ranking of the magnetic orders.", "r²SCAN puts the filled 5f levels of plutonium too high and the empty ones too low, so the real gap may be much wider than r²SCAN's, as it was by 1.5 to 2 eV in our tests of three dioxides.", "With spin–orbit coupling a gap in r²SCAN+rVV10 is usually too narrow, so it needn't be nearer the real one than the gap without.", "r²SCAN+rVV10 can choose the wrong magnetic order, or give one to a crystal that really has none."], "caution": "Some of these results are doubtful; see the notes after them.", "values": {"electron_mass_mₑ": 12, "electron_masses_by_direction_mₑ": {"at 2° from a": 6.5, "along b": 12, "at 2° from the normal to the ab plane": "over 50"}, "electron_density_of_states_mass_mₑ": 5.4, "effective_density_of_conduction_states_at_300_K_per_cm3": 3.1e+20, "conduction_bottom_at": "zone-boundary point k = (0, 0, 0.5)", "distance_to_the_next_conduction_band_of_its_spin_eV": 0.08, "distance_to_the_conduction_bottom_of_the_other_spin_eV": 1.64, "hole_mass_mₑ": "over 50", "hole_masses_by_direction_mₑ": {"at 23° from [101]": "over 50", "along b": "over 50", "at 3° from [10−1]": "over 50"}, "hole_density_of_states_mass_mₑ": 28, "effective_density_of_valence_states_at_300_K_per_cm3": 3.7e+21, "valence_top_at": "Γ", "distance_to_the_next_valence_band_of_its_spin_eV": 0.0, "distance_to_the_valence_top_of_the_other_spin_eV": 1.75}, "structure": {"cell": {"a": 13.689, "b": 7.302, "c": 9.499, "beta": 129.24}, "sites": [["Rb", "4i", 0.1036, 0, 0.3999], ["Pu", "4i", 0.3709, 0, 0.0691], ["Br", "4g", 0, 0.2395, 0], ["Cl", "4i", 0.3989, 0, 0.6043], ["Cl", "8j", 0.1716, 0.226, 0.7758]], "relaxed_in": "r²SCAN+rVV10", "starting_structure": "a calculated one from the Alexandria database"}, "ground_state": {"method": "r²SCAN+rVV10", "program": "dft", "energy_above_hull_meV_per_atom": 44, "magnetic_order": "ferromagnetic", "kind_of_order_is_decided_in_this_method": false}, "notes_on_the_results": {"notes": ["Electrons, whose edge lies at the zone-boundary point k = (0, 0, 0.5): 6.45 mₑ at 2° from a, 12.1 along b and 55 at 2° from the normal to the ab plane, with a harmonic mean of 11.7. Their density-of-states mass, that of one band with both spins which would hold as many carriers as all their valleys do, is 5.36 mₑ. At the edge's own wavevector, the next band of its spin lies 0.24 eV higher. Among the states within 0.1 eV of the edge, that vertical distance falls to about 0.08 eV. The other spin's edge lies about 1.64 eV higher.", "Holes, whose edge lies at Γ: 410 mₑ at 23° from [101], 950 along b and 1300 at 3° from [10−1], with a harmonic mean of 700. Their density-of-states mass, that of one band with both spins which would hold as many carriers as all their valleys do, is 28.1 mₑ. At the edge's own wavevector, the next band of its spin lies 0.02 eV lower. Among the states within 0.1 eV of the edge, that vertical distance falls to zero. The other spin's edge lies about 1.75 eV lower.", "HSE06 puts the valence top at zone-boundary point k = (0, 0, 0.5), so the holes' masses may differ from these.", "The gap of these bands, 0.92 eV, is well under HSE06's, 3.30, so their edges may be other states than the real ones, or have other shapes.", "The remaining notes are on the crystal's structure and ground state.", "The ground state's moments on plutonium are the spins alone, without the orbital moments that spin–orbit coupling brings. The real moments on plutonium, and their order, may be quite different, or they may vanish.", "The magnetic order is undecided, since the lowest states are too close to rank with confidence."], "on_the_method": {"known_error": "We have no test on magnets or on bands as narrow as its electrons' and holes', whose masses depend strongly on the functional, and whose real carriers often hop as small polarons."}}, "run_times": {"this_property": ["r²SCAN+rVV10 single point with band energies, 5 runs (12 atoms, 100 k-points, spin-polarised): from 52 s (bands at 320 k-points) to 95 s (bands at 167 k-points) on 16 vCPUs, summing to 5.7 min.", "BoltzTraP2, band interpolation and Boltzmann transport (12 atoms, 10 bands, 173 irreducible k-points): 7 s on 4 vCPUs (AMD EPYC).", "Together these used 91 vCPU-minutes."]}}